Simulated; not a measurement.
{"formula": "CaGa", "space_group": "I4/mmm", "property": "relaxed structure and formation energy", "method": {"name": "r²SCAN", "program": "dft", "known_error": "On alloys and other crystals with few anions or none in our tests, it missed measured formation enthalpies by 0.05 eV per atom and volumes by 1.5% on average. Its competing phases and elements may have used any of our builds. Put on one zero, their energies agreed within 0.13 meV per atom in nine of ten, but about one magnetic run in fifty ended in another state."}, "notes": ["A learned potential took the relaxation's first steps, and DFT finished it. No distortion of lower symmetry was looked for, except any that an order of spins or orbitals brings, so the crystal may be unstable against one.", "The hull is built from a list of measured and predicted phases of these elements, in the same method. Most of those were relaxed by a learned potential and then loosely by DFT, which in a few left the potential's cell as it was.", "The states at the Fermi level are averaged over about 0.1 eV.", "A label such as Ca1 counts that element's sites, in the structure's order.", "The formation energy is relative to fcc Ca and α-Ga."], "values": {"formation_energy_eV_per_atom": -0.511, "energy_above_hull_meV_per_atom": 24, "cohesive_energy_eV_per_atom": 2.97, "band_gap_eV": 0.0, "states_at_fermi_level_per_eV_per_atom": 0.49, "unenhanced_sommerfeld_coefficient_mJ_per_K2_per_mol_of_atoms": 1.17, "density_g_per_cm3": 3.8, "volume_Å3_per_atom": 24.0, "magnetic_order": "none", "dimensions_of_bonding": 3, "is_polar": false, "nearest_neighbours_Å": {"Ga–Ga": 2.72, "Ca–Ga": 3.15}, "neighbours": {"Ca1": "8 Ga at 3.21 Å and 4 Ca at 3.45 Å [distorted cuboctahedron]", "Ca2": "8 Ga (4 at 3.15 and 4 at 3.33 Å) and 5 Ca (1 at 3.21 and 4 at 3.45 Å)", "Ga": "2 Ga at 2.72 Å (90° apart) and 8 Ca (2 at 3.15, 4 at 3.21 and 2 at 3.33 Å)"}, "lowest_mixture_of_other_formulas": [{"formula": "Ca8Ga7", "space_group": "P2_13", "share_of_atoms": 0.789, "formation_energy_eV_per_atom": -0.519, "structure_is_by_analogy": true}, {"formula": "Ca3Ga5", "space_group": "Cmcm", "share_of_atoms": 0.21, "formation_energy_eV_per_atom": -0.588, "structure_is_from": "the Materials Project"}], "energy_above_that_mixture_meV_per_atom": 23}, "structure": {"cell": {"a": 6.843, "c": 8.201}, "sites": [["Ca", "4d", 0, 0.5, 0.25], ["Ca", "4e", 0, 0, 0.1958], ["Ga", "8h", 0.3015, 0.3015, 0]], "relaxed_in": "r²SCAN", "before_relaxation": {"source": "a calculated one from the Alexandria database", "space_group": "I4/mmm", "cell": {"a": 6.929, "c": 8.158}, "sites": [["Ca", "4d", 0, 0.5, 0.25], ["Ca", "4e", 0, 0, 0.2008], ["Ga", "8h", 0.2954, 0.2954, 0]]}}, "notes_on_the_results": {"notes": ["The crystal lies 24 meV per atom above another structure of this formula, one from the Materials Project in space group Cmcm. That structure has a formation energy of −0.534 eV per atom and 25.9 Å³ per atom, and is listed with 4 atoms in its primitive cell. On its own mesh of k-points, that structure's gap is zero in r²SCAN. The Materials Project or the COD lists a sample in that space group.", "The relaxed crystal is itself among the listed phases, one built by analogy with a form of CaIn.", "No moments survive from a start with parallel spins."]}, "run_times": {"relaxation_and_ground_state": ["The learned potential PET-MAD, first guess at the structure, which DFT may not use (8 atoms): 15 s on 4 vCPUs (AMD EPYC).", "r²SCAN single point, 4 runs (8 atoms): from 7 s (192 k-points, spin-polarised, light settings) to 25 s (75 k-points, spin-polarised) on 4 vCPUs, summing to 63 s.", "r²SCAN relaxation (8 atoms, 192 k-points, 6 steps): 31 s on 4 vCPUs (Intel Xeon).", "r²SCAN single point with band energies (8 atoms, 6×6×6 k-mesh, bands at 114 k-points): 44 s on 4 vCPUs (Intel Xeon).", "Together these used 10 vCPU-minutes."]}}